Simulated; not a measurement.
{"formula": "Cd2ZnTe3", "space_group": "Cc", "property": "phonon spectrum", "method": {"name": "harmonic phonons by finite displacements in r²SCAN+rVV10", "program": "The DFT code for the forces and phonopy 4.13 for the dynamical matrices, with our own scripts for the force constants, their interpolation and the sums", "known_error": "In our tests of r²SCAN on insulators without moments, the highest optical frequency at Γ, without any longitudinal shift, was typically 1.3% from the measured one (91 crystals) and the entropy at 298 K 1.2% (62), with nine in ten within about 6 and 4%, but one soft polar mode was 30% too low. Those tests had phonopy's usual interpolation, and not this one, which hasn't been tested against measurement. It's least sure for the softest sound waves, which it can make too stiff or too soft, and so for the displacements, above all in layers, chains or molecules."}, "notes": ["The force constants are from frozen waves at 6 distinct wavevectors, on a superlattice that is at least 15 Å across.", "The LO–TO splitting is from Born charges and ε∞ found by perturbation theory with r²SCAN.", "The optical frequencies at Γ are without the shift of the longitudinal modes.", "The sums over the modes are given whether or not the crystal survives to each temperature, and leave out anharmonicity and thermal expansion.", "An instability between the calculated wavevectors could be missed, as could a weak one to a uniform strain.", "The Debye temperature is that of a Debye spectrum with the same mean frequency, and can lie far from the usual one, which rests on the sound waves.", "Wavevectors q are in the reciprocal axes of the conventional cell. After ≡ comes the shortest equivalent one.", "The values leave out spin–orbit coupling.", "The remaining notes are on the crystal's structure and ground state.", "The gap in r²SCAN+rVV10 is typically 20 to 30% too narrow, by our tests.", "With spin–orbit coupling a gap in r²SCAN+rVV10 is usually too narrow, so it needn't be nearer the real one than the gap without."], "values": {"has_imaginary_modes": false, "highest_frequency_cm-1": 190, "optical_frequencies_at_gamma_cm-1": [31, 31, 37, 41, 45, 47, 56, 56, 60, 63, 113, 115, 116, 119, 122, 134, 136, 139, 141, 145, 147, 148, 150, 151, 152, 155, 155, 169, 170, 172, 174, 177, 177], "highest_longitudinal_frequency_at_gamma_cm-1": 190, "frequencies_at_zone_boundary_cm-1": {"q = (0, 0, 1/2)": [26, 26, 27, 27, 39, 39, 46, 46, 56, 56, 60, 60, 79, 79, 113, 113, 121, 121, 135, 135, 139, 139, 147, 147, 151, 151, 153, 153, 158, 158, 173, 173, 176, 176, 179, 179], "q = (1, 0, 0) ≡ (0, 1, 0)": [28, 28, 31, 32, 36, 38, 42, 42, 44, 48, 58, 60, 75, 78, 113, 118, 118, 134, 138, 140, 143, 144, 145, 146, 148, 149, 152, 153, 154, 157, 168, 171, 175, 176, 181, 182], "q = (1/2, 1/2, 1/2)": [30, 30, 33, 35, 36, 39, 42, 43, 45, 46, 53, 53, 86, 88, 103, 104, 119, 135, 140, 143, 144, 146, 146, 147, 148, 150, 151, 154, 155, 157, 169, 169, 175, 176, 181, 182], "q = (1/2, 1/2, 0)": [31, 33, 36, 37, 40, 43, 44, 46, 50, 54, 58, 60, 77, 82, 109, 111, 112, 115, 138, 141, 143, 145, 146, 146, 148, 150, 154, 156, 156, 157, 170, 173, 174, 176, 178, 182], "q = (1, 0, 1/2) ≡ (0, 1, 1/2)": [35, 35, 37, 37, 42, 42, 45, 45, 49, 49, 56, 56, 94, 94, 97, 97, 112, 112, 140, 140, 146, 146, 148, 148, 150, 150, 155, 155, 158, 158, 173, 173, 176, 176, 178, 178]}, "dispersion_cm-1": {"(ζ, 0, 0)": {"ζ = 0": [0, 0, 0, 31, 31, 37, 41, 45, 47, 56, 56, 60, 63, 113, 115, 117, 120, 122, 135, 136, 140, 141, 145, 148, 148, 150, 152, 153, 155, 158, 169, 172, 174, 174, 177, 188], "ζ = 1/2*": [26, 28, 37, 38, 41, 42, 43, 45, 48, 55, 60, 60, 77, 95, 96, 111, 117, 117, 137, 139, 143, 145, 147, 148, 149, 150, 154, 156, 156, 158, 171, 174, 175, 175, 177, 182], "ζ = 1": [28, 28, 31, 32, 36, 38, 42, 42, 44, 48, 58, 60, 75, 78, 113, 118, 118, 134, 138, 140, 143, 144, 145, 146, 148, 149, 152, 153, 154, 157, 168, 171, 175, 176, 181, 182]}, "(0, ζ, 0)": {"ζ = 0": [0, 0, 0, 31, 31, 37, 41, 45, 47, 56, 56, 60, 63, 113, 115, 116, 119, 122, 134, 136, 139, 143, 145, 147, 150, 151, 151, 153, 155, 160, 169, 170, 172, 177, 177, 188], "ζ = 1/2*": [16, 26, 34, 35, 38, 40, 41, 43, 45, 48, 51, 56, 60, 101, 113, 114, 125, 130, 131, 139, 141, 145, 146, 147, 149, 150, 151, 153, 155, 158, 168, 170, 173, 176, 179, 185], "ζ = 1": [28, 28, 31, 32, 36, 38, 42, 42, 44, 48, 58, 60, 75, 78, 113, 118, 118, 134, 138, 140, 143, 144, 145, 146, 148, 149, 152, 153, 154, 157, 168, 171, 175, 176, 181, 182]}, "(0, 0, ζ)": {"ζ = 0": [0, 0, 0, 31, 31, 37, 41, 45, 47, 56, 56, 60, 63, 113, 115, 116, 119, 122, 134, 136, 139, 141, 146, 148, 150, 151, 152, 154, 155, 156, 169, 172, 174, 175, 177, 187], "ζ = 1/4*": [16, 16, 30, 30, 39, 39, 40, 46, 47, 57, 57, 58, 60, 104, 114, 115, 120, 121, 135, 136, 139, 140, 147, 147, 150, 151, 153, 154, 156, 157, 172, 172, 174, 175, 176, 185], "ζ = 1/2": [26, 26, 27, 27, 39, 39, 46, 46, 56, 56, 60, 60, 79, 79, 113, 113, 121, 121, 135, 135, 139, 139, 147, 147, 151, 151, 153, 153, 158, 158, 173, 173, 176, 176, 179, 179]}}, "density_of_states": {"bin_width_cm-1": 10, "percent_of_modes": [0, 0, 2, 12, 11, 8, 1, 1, 1, 2, 3, 5, 2, 4, 16, 14, 2, 13, 2]}, "mean_frequency_cm-1": 110, "mean_frequency_by_element_cm-1": {"Cd": 96, "Zn": 135, "Te": 111}, "debye_temperature_of_the_mean_frequency_K": 211, "widest_gap_cm-1": 8, "branch_groups": [{"branches": 30, "range_cm-1": [0, 160], "kinetic_energy_percent": {"Te": 52, "Cd": 40}}, {"branches": 6, "range_cm-1": [168, 190], "kinetic_energy_percent": {"Zn": 60, "Te": 39}}], "zero_point_energy_meV_per_atom": 20.4, "vibrational_free_energy_meV_per_atom": {"50 K": 19, "100 K": 11, "200 K": -19, "298 K": -61, "600 K": -232, "1000 K": -520}, "vibrational_entropy_J_per_K_mol_atoms": {"50 K": 9.3, "100 K": 20.5, "200 K": 35.7, "298 K": 45.3, "600 K": 62.5, "1000 K": 75.1}, "isochoric_heat_capacity_J_per_K_mol_atoms": {"50 K": 12.3, "100 K": 19.8, "200 K": 23.4, "298 K": 24.2, "600 K": 24.8, "1000 K": 24.9}, "isochoric_specific_heat_at_298_K_J_per_g_K": 0.216, "mean_on_site_force_constant_N_per_m": {"Cd": 78, "Zn": 82, "Te": 112}, "rms_displacement_along_one_axis_at_298_K_Å": {"Cd": 0.148, "Zn": 0.136, "Te": 0.123}, "rms_displacement_along_one_axis_at_0_K_Å": {"Cd": 0.048, "Zn": 0.051, "Te": 0.042}, "rms_displacement_by_axis_at_298_K_Å": {"Cd": {"a": 0.148, "b": 0.146, "c": 0.15}, "Zn": {"a": 0.136, "b": 0.136, "c": 0.135}, "Te": {"a": 0.123, "b": 0.122, "c": 0.124}}}, "structure": {"cell": {"a": 7.791, "b": 13.542, "c": 7.771, "beta": 109.16}, "sites": [["Cd", "4a", 0, 0.0845, 0], ["Cd", "4a", 0.0022, 0.2542, 0.4994], ["Zn", "4a", 0.0006, 0.4203, 0.9987], ["Te", "4a", 0.1166, 0.4253, 0.3602], ["Te", "4a", 0.1208, 0.2601, 0.8823], ["Te", "4a", 0.1423, 0.0843, 0.3832]], "relaxed_in": "r²SCAN+rVV10", "starting_structure": "a calculated one from the Alexandria database"}, "ground_state": {"method": "r²SCAN+rVV10", "program": "dft", "energy_above_hull_meV_per_atom": 4, "magnetic_order": "none"}, "notes_on_the_results": {"notes": ["For the interpolation, each force constant, apart from the dipoles' part, which is summed by Ewald's method, is shared among its pair's periodic images, with weights that fall as the seventh power of their distance, and the shares are then adjusted to meet Born and Huang's conditions of rotational invariance and zero stress. That leaves the modes at the superlattice's own wavevectors as they were calculated.", "The zone's boundary is listed only where a wave doubles the cell. The softest mode there has 52% of its kinetic energy on Te and 40% on Cd, and moves the atoms mostly along a. Cd moves furthest.", "The dispersion's lines are in the reciprocal axes of the conventional cell, and run from Γ up to the wave that doubles the primitive cell. A point with * is interpolated, which is least sure for the lowest branches, and can make a real mode imaginary, or an imaginary one real. At ζ = 0 the longitudinal modes have their shift for that direction."]}, "run_times": {"this_property": ["r²SCAN+rVV10 single point (12 atoms, 4×4×4 k-mesh): 40 s on 4 vCPUs (AMD EPYC).", "r²SCAN+rVV10 single point, 162 runs: from 10 s (12 atoms, 4×4×4 k-mesh) to 46 s (24 atoms, 32 k-points) on 16 vCPUs (AMD EPYC), summing to 80 min.", "r²SCAN DFPT permittivity and Born charges with their ground state (12 atoms, 4×4×4 k-mesh, 6×6×6 k-mesh for the density and further k-points of its own for the field's response): 3.1 min on 16 vCPUs (AMD EPYC).", "phonopy, phonon spectrum and thermal properties from given force constants (12 atoms): 3 s on 4 vCPUs (AMD EPYC).", "phonopy, phonon spectrum and thermal properties from given force constants (12 atoms): 21 s on 1 vCPU (Intel Xeon).", "phonopy, phonon density of states from given force constants (12 atoms): 7 s on 1 vCPU (Intel Xeon).", "phonopy, phonon dispersion from given force constants (12 atoms): 1 s on 1 vCPU (Intel Xeon).", "Together these used 22 vCPU-hours."]}}